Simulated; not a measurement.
{"formula": "SrS3", "space_group": "Aea2", "property": "self-trapping of a carrier as a small polaron", "of": {"carrier": "hole"}, "method": {"name": "r²SCAN+rVV10 supercell at one k-point, searched from several distortions in PBEsol, with the carrier's self-interaction avoided by taking its energy from an orbital of the distorted, neutral cell and its forces from a run with a twentieth of it", "program": "VASP 6.6.1, with our DFT code for the permittivities", "known_error": "In 34 cases in oxides and halides, of which only three were free holes, it agreed with measurement on whether a carrier traps itself."}, "notes": ["A starting distortion around a single atom was calculated for S, and for no other element.", "The remaining notes are on the crystal's structure and ground state.", "A real form can lie above another if it is made at high pressure or temperature. DFT can also misrank two forms, as r²SCAN puts rutile above anatase, and hcp Co above bcc.", "The gap in r²SCAN+rVV10 is typically 20 to 30% too narrow, by our tests."], "values": {"trapping_energy_eV": 0.0}, "structure": {"cell": {"a": 6.825, "b": 8.121, "c": 7.088}, "sites": [["Sr", "4a", 0, 0, 0], ["S", "4a", 0, 0, 0.4635], ["S", "8b", 0.1394, 0.1673, 0.6405]], "relaxed_in": "r²SCAN+rVV10", "starting_structure": "a calculated one from the Materials Project"}, "ground_state": {"method": "r²SCAN+rVV10", "program": "our DFT code", "energy_above_hull_meV_per_atom": 22, "magnetic_order": "none"}, "notes_on_the_results": {"notes": ["The supercell has 48 atoms, and its images lie 10.6 Å apart. In that cell, at one mean-value k-point, away from Γ, VASP relaxed five starting distortions with PBEsol, in which none bound the hole, and then the likeliest of them with r²SCAN+rVV10. In r²SCAN+rVV10, at that k-point, the undistorted cell's highest filled orbital is 96% on S, counting only what lies within spheres about the atoms.", "No self-trapped hole was found. From the likeliest starting structure it spread too far to count as localised in both functionals, even when the forces that it exerts on the atoms were artificially increased. So the trapping energy is given as 0. A large polaron, wider than the cell, isn't ruled out.", "The remaining notes are on the crystal's structure and ground state.", "Another structure of this formula, one built by analogy with a form of BaS₃, in space group P-42_1m, lies 10 meV per atom below the crystal."]}, "run_times": {"this_property": ["Our DFT code, r²SCAN single point, 2 runs (8 atoms): 5 s (60 k-points) and 8 s (192 k-points) on 4 vCPUs.", "Our DFT code, r²SCAN single point with band energies (8 atoms, 60 k-points, bands at 79 k-points): 7 s on 16 vCPUs (Intel Xeon).", "Our DFT code, r²SCAN single point with band energies (8 atoms, 60 k-points, bands at 15 k-points): 7 s on 4 vCPUs (AMD EPYC 9R45).", "Our DFT code, r²SCAN DFPT Γ-point phonons, permittivity and Born charges with their ground state (8 atoms, 128 k-points, further k-points of its own for the field's response): 31 s on 16 vCPUs (AMD EPYC).", "Our DFT code, r²SCAN DFPT Γ-point phonons with their ground state (8 atoms, 500 k-points): 40 s on 16 vCPUs (AMD EPYC).", "pydefect, finite-size charge corrections: 3 s on 4 vCPUs (AMD EPYC)."]}}